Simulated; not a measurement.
{"formula": "Sc3Al3C2O5", "space_group": "P6_3/mmc", "property": "infrared spectrum", "method": {"name": "r²SCAN, from the harmonic vibrations at Γ and the Born charges", "program": "dft", "known_error": "In our tests of r²SCAN on 200 measured infrared and Raman lines of 41 crystals, half of the frequencies were within 1.6% and nine in ten within 7%, soft ones worst, but no intensity was compared with a measurement."}, "notes": ["By symmetry, the optical modes are 5A1g + 5E1g + 7E2g, seen in Raman spectra alone; 7A2u + 7E1u, seen in infrared spectra alone; and 7B1g + 6B2u + 6E2u, seen in neither.", "Only a few kinds of bond are examined in naming a mode's motion, so it may also stretch others.", "The lines are at their harmonic, transverse frequencies. Stability away from Γ wasn't calculated. Intensities are areas, averaged over directions and for a mole of the formula as it's written. A relative one has the largest as 100, and is null where symmetry forbids the line. Brackets give the direction of the field that is absorbed. Only the main shares of the kinetic energy are given."], "values": {"infrared_active_lines": 14, "strongest_line_cm-1": 618, "its_intensity_km_per_mol": 6221, "total_intensity_km_per_mol": 17688, "highest_polar_longitudinal_frequency_cm-1": 813, "lines": [{"frequency_cm-1": 60, "symmetry": "E2g", "relative_intensity": null, "raman_active": true, "kinetic_energy": "Sc 45%, O 37%, Al 18%"}, {"frequency_cm-1": 62, "symmetry": "E2u", "relative_intensity": null, "raman_active": false, "kinetic_energy": "Sc 46%, Al 31%"}, {"frequency_cm-1": 98, "symmetry": "B2u", "relative_intensity": null, "raman_active": false, "kinetic_energy": "Sc 46%, Al 27%"}, {"frequency_cm-1": 100, "symmetry": "B1g", "relative_intensity": null, "raman_active": false, "kinetic_energy": "Sc 41%, O 37%, Al 22%"}, {"frequency_cm-1": 108, "symmetry": "E1u (⊥ c)", "relative_intensity": 0, "raman_active": false, "kinetic_energy": "Sc 50%, Al 28%"}, {"frequency_cm-1": 118, "symmetry": "E1g", "relative_intensity": null, "raman_active": true, "kinetic_energy": "Sc 68%, O 26%"}, {"frequency_cm-1": 137, "symmetry": "E2u", "relative_intensity": null, "raman_active": false, "kinetic_energy": "Sc 76%, O 16%"}, {"frequency_cm-1": 188, "symmetry": "A2u (∥ c)", "relative_intensity": 0, "raman_active": false, "kinetic_energy": "Sc 39%, Al 29%, O 21%"}, {"frequency_cm-1": 196, "symmetry": "A1g", "relative_intensity": null, "raman_active": true, "kinetic_energy": "Sc 61%, O 22%"}, {"frequency_cm-1": 199, "symmetry": "E2g", "relative_intensity": null, "raman_active": true, "kinetic_energy": "Al 58%, O 21%, Sc 15%"}, {"frequency_cm-1": 204, "symmetry": "E1u (⊥ c)", "relative_intensity": 1, "raman_active": false, "kinetic_energy": "Al 45%, Sc 33%, O 22%"}, {"frequency_cm-1": 214, "symmetry": "E1g", "relative_intensity": null, "raman_active": true, "kinetic_energy": "Al 70%, C 20%"}, {"frequency_cm-1": 216, "symmetry": "E2g", "relative_intensity": null, "raman_active": true, "kinetic_energy": "Al 61%, Sc 20%, C 16%"}, {"frequency_cm-1": 241, "symmetry": "E2u", "relative_intensity": null, "raman_active": false, "kinetic_energy": "Sc 54%, Al 35%"}, {"frequency_cm-1": 241, "symmetry": "E1u (⊥ c)", "relative_intensity": 20, "raman_active": false, "kinetic_energy": "Sc 54%, Al 35%"}, {"frequency_cm-1": 244, "symmetry": "A2u (∥ c)", "relative_intensity": 28, "raman_active": false, "kinetic_energy": "Sc 48%, O 41%"}, {"frequency_cm-1": 260, "symmetry": "B2u", "relative_intensity": null, "raman_active": false, "kinetic_energy": "Sc 82%"}, {"frequency_cm-1": 290, "symmetry": "B1g", "relative_intensity": null, "raman_active": false, "kinetic_energy": "Al 41%, O 40%"}, {"frequency_cm-1": 360, "symmetry": "E2u", "relative_intensity": null, "raman_active": false, "kinetic_energy": "O 75%, Sc 23%"}, {"frequency_cm-1": 360, "symmetry": "E1g", "relative_intensity": null, "raman_active": true, "kinetic_energy": "O 75%, Sc 23%"}, {"frequency_cm-1": 365, "symmetry": "E1u (⊥ c)", "relative_intensity": 59, "raman_active": false, "kinetic_energy": "O 74%, Sc 19%"}, {"frequency_cm-1": 365, "symmetry": "E2g", "relative_intensity": null, "raman_active": true, "kinetic_energy": "O 74%, Sc 19%"}, {"frequency_cm-1": 374, "symmetry": "A1g", "relative_intensity": null, "raman_active": true, "kinetic_energy": "Al 52%, Sc 23%, C 19%"}, {"frequency_cm-1": 382, "symmetry": "B1g", "relative_intensity": null, "raman_active": false, "kinetic_energy": "Al 44%, Sc 30%, C 16%"}, {"frequency_cm-1": 416, "symmetry": "A2u (∥ c)", "relative_intensity": 17, "raman_active": false, "kinetic_energy": "Sc 46%, Al 24%, O 24%"}, {"frequency_cm-1": 434, "symmetry": "E2u", "relative_intensity": null, "raman_active": false, "kinetic_energy": "O 99%"}, {"frequency_cm-1": 434, "symmetry": "E1g", "relative_intensity": null, "raman_active": true, "kinetic_energy": "O 99%"}, {"frequency_cm-1": 438, "symmetry": "E1u (⊥ c)", "relative_intensity": 8, "raman_active": false, "kinetic_energy": "O 91%"}, {"frequency_cm-1": 439, "symmetry": "E2g", "relative_intensity": null, "raman_active": true, "kinetic_energy": "O 91%"}, {"frequency_cm-1": 464, "symmetry": "B2u", "relative_intensity": null, "raman_active": false, "kinetic_energy": "Sc 51%, Al 37%"}, {"frequency_cm-1": 558, "symmetry": "A2u (∥ c)", "relative_intensity": 25, "raman_active": false, "kinetic_energy": "Al 70%, O 16%", "motion": "stretches Al–O"}, {"frequency_cm-1": 575, "symmetry": "E1u (⊥ c)", "relative_intensity": 10, "raman_active": false, "kinetic_energy": "O 74%, Al 26%", "motion": "stretches Al–O"}, {"frequency_cm-1": 575, "symmetry": "E2g", "relative_intensity": null, "raman_active": true, "kinetic_energy": "O 74%, Al 26%", "motion": "stretches Al–O"}, {"frequency_cm-1": 588, "symmetry": "B1g", "relative_intensity": null, "raman_active": false, "kinetic_energy": "O 74%, Al 21%"}, {"frequency_cm-1": 602, "symmetry": "A2u (∥ c)", "relative_intensity": 10, "raman_active": false, "kinetic_energy": "O 68%, C 17%"}, {"frequency_cm-1": 618, "symmetry": "E2u", "relative_intensity": null, "raman_active": false, "kinetic_energy": "C 72%, Al 27%"}, {"frequency_cm-1": 618, "symmetry": "E1u (⊥ c)", "relative_intensity": 100, "raman_active": false, "kinetic_energy": "C 72%, Al 27%"}, {"frequency_cm-1": 646, "symmetry": "A1g", "relative_intensity": null, "raman_active": true, "kinetic_energy": "C 69%, O 23%"}, {"frequency_cm-1": 647, "symmetry": "B2u", "relative_intensity": null, "raman_active": false, "kinetic_energy": "C 70%, O 18%"}, {"frequency_cm-1": 648, "symmetry": "B1g", "relative_intensity": null, "raman_active": false, "kinetic_energy": "C 69%, O 20%"}, {"frequency_cm-1": 648, "symmetry": "E1g", "relative_intensity": null, "raman_active": true, "kinetic_energy": "C 77%, Al 23%"}, {"frequency_cm-1": 648, "symmetry": "E2g", "relative_intensity": null, "raman_active": true, "kinetic_energy": "C 77%, Al 23%"}, {"frequency_cm-1": 660, "symmetry": "A2u (∥ c)", "relative_intensity": 5, "raman_active": false, "kinetic_energy": "O 44%, C 43%"}, {"frequency_cm-1": 708, "symmetry": "B2u", "relative_intensity": null, "raman_active": false, "kinetic_energy": "O 88%", "motion": "stretches Al–O"}, {"frequency_cm-1": 708, "symmetry": "A1g", "relative_intensity": null, "raman_active": true, "kinetic_energy": "O 88%", "motion": "stretches Al–O"}, {"frequency_cm-1": 760, "symmetry": "B2u", "relative_intensity": null, "raman_active": false, "kinetic_energy": "O 61%, Al 27%", "motion": "stretches Al–O"}, {"frequency_cm-1": 761, "symmetry": "B1g", "relative_intensity": null, "raman_active": false, "kinetic_energy": "O 59%, Al 28%", "motion": "stretches Al–O"}, {"frequency_cm-1": 762, "symmetry": "A1g", "relative_intensity": null, "raman_active": true, "kinetic_energy": "O 59%, Al 27%", "motion": "stretches Al–O"}, {"frequency_cm-1": 783, "symmetry": "A2u (∥ c)", "relative_intensity": 1, "raman_active": false, "kinetic_energy": "O 61%, Al 34%", "motion": "stretches Al–O"}, {"frequency_cm-1": 813, "symmetry": "B1g", "relative_intensity": null, "raman_active": false, "kinetic_energy": "O 60%, Al 36%", "motion": "stretches Al–O"}]}, "structure": {"cell": {"a": 3.253, "c": 31.527}, "sites": [["Sc", "2a", 0, 0, 0], ["Sc", "4f", "1/3", "2/3", 0.1596], ["Al", "2b", 0, 0, 0.25], ["Al", "4f", "1/3", "2/3", 0.5692], ["C", "4f", "1/3", "2/3", 0.0464], ["O", "2c", "1/3", "2/3", 0.25], ["O", "4e", 0, 0, 0.1912], ["O", "4f", "1/3", "2/3", 0.6277]], "relaxed_in": "r²SCAN", "starting_structure": "a calculated one from the Materials Project"}, "ground_state": {"method": "r²SCAN", "program": "dft", "energy_above_hull_meV_per_atom": 20, "magnetic_order": "none"}, "notes_on_the_results": {"notes": ["The Born charges, as means over directions and each element's atoms, are 3.89 for Sc, 2.63 for Al, −3.34 for C and −2.58 for O. A line's dipole needn't follow from the mean Born charges, since their principal values run from 1.66 to 4.27 for Sc, from 1.91 to 4.89 for Al, from −4.07 to −1.87 for C and from −3.23 to −2.08 for O.", "The remaining notes are on the crystal's structure and ground state.", "At its size, the gap in r²SCAN is typically 20 to 40% too narrow, by our tests, and can be under half the real one."]}, "run_times": {"this_property": ["r²SCAN DFPT Γ-point phonons, permittivity and Born charges with their ground state (26 atoms, 100 k-points, 392-point k-mesh for the density and further k-points of its own for the field's response): 3.3 min on 16 vCPUs (Intel Xeon)."]}}